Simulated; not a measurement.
{"formula": "Na3Ga(HPO4)(PO4)(OH)", "space_group": "C2/m", "property": "elastic stiffness", "method": {"name": "r²SCAN, from the stresses under strains of about 1% with the atoms relaxed, at 0 K", "program": "dft", "known_error": "In our tests of r²SCAN on semiconductors and insulators without moments, the bulk modulus was typically 6% from the measured one (167 crystals), and the shear modulus 4%, mostly too high (57)."}, "notes": ["The constants are the independent ones, in Voigt's notation, with x along a and y in the plane of a and b.", "The first three moduli are a polycrystal's, as Hill's means of Reuss's and Voigt's bounds, and they give the sound speeds and the Debye temperature. The hydrostatic bulk modulus is a single crystal's, in the limit of zero pressure. The minimum conductivity is Cahill's estimate of what vibrations alone would carry in the same solid fully disordered, at high temperature, and isn't the crystal's.", "An elastically stable crystal can still have unstable vibrations.", "The remaining notes are on the crystal's structure and ground state.", "The gap in r²SCAN is typically 20 to 30% too narrow, by our tests."], "values": {"bulk_modulus_GPa": 64.5, "shear_modulus_GPa": 32.3, "young_modulus_GPa": 83.0, "poisson_ratio": 0.29, "elastically_stable": true, "elastic_constants_GPa": {"C11": 117, "C12": 40.4, "C13": 49.3, "C22": 129, "C23": 40.9, "C33": 83.8, "C44": 31.7, "C55": 39.8, "C66": 28.9, "C15": 8.2, "C25": 3.7, "C35": 2.7, "C46": -5.2}, "density_g_per_cm3": 3.0, "hydrostatic_bulk_modulus_GPa": 63.4, "bulk_modulus_bounds_GPa": [63.4, 65.6], "shear_modulus_bounds_GPa": [31.2, 33.3], "universal_anisotropy_index": 0.38, "bulk_over_shear_modulus": 2.0, "young_moduli_along_x_y_z_GPa": [84.9, 105, 58.1], "linear_compressibilities_along_x_y_z_per_TPa": [4.02, 4.15, 7.6], "longitudinal_sound_speed_km_per_s": 5.99, "transverse_sound_speed_km_per_s": 3.28, "mean_sound_speed_km_per_s": 3.66, "debye_temperature_K": 486, "minimum_lattice_thermal_conductivity_W_per_m_K": 1.4}, "structure": {"cell": {"a": 15.384, "b": 7.151, "c": 7.031, "beta": 96.48}, "sites": [["Na", "4e", 0.25, 0.25, 0], ["Na", "4h", 0, 0.2358, 0.5], ["Na", "4i", 0.3873, 0, 0.789], ["Ga", "4f", 0.25, 0.25, 0.5], ["H", "4i", 0.0588, 0, 0.893], ["H", "4i", 0.189, 0, 0.6827], ["P", "4i", 0.1188, 0, 0.2015], ["P", "4i", 0.3799, 0, 0.2743], ["O", "4i", 0.0269, 0, 0.2605], ["O", "4i", 0.117, 0, 0.974], ["O", "4i", 0.2411, 0, 0.6179], ["O", "4i", 0.3332, 0, 0.072], ["O", "4i", 0.4786, 0, 0.2829], ["O", "8j", 0.147, 0.3227, 0.6148], ["O", "8j", 0.17, 0.178, 0.2648]], "relaxed_in": "r²SCAN", "starting_structure": "a calculated one from the Materials Project"}, "ground_state": {"method": "r²SCAN", "program": "dft", "energy_above_hull_meV_per_atom": 0, "magnetic_order": "none"}, "run_times": {"this_property": ["r²SCAN relaxation in a fixed cell for the elastic constants, 9 runs (34 atoms, 48 k-points): from 14 s (4 steps) to 35 s (7 steps) on 16 vCPUs (AMD EPYC), summing to 4.0 min."]}}